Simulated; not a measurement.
{"compound": "Gd(C12H19N2)3", "formula": "C36H57GdN6", "g_per_mol": 731.1, "ligands_with_charges_guessed_from_their_bond_lengths": {"C12H19N2": "CC(C)N=C(C#CC1CC1)[N-]C(C)C, bound by 2 N in the start"}, "crystal": "This packing is hypothetical. The start is the measured structure of Ho(C12H19N2)3 (at 153 K, Sroor et al., 2015, doi:10.1039/C5NJ00555H; COD 7054823), with its Ho replaced by Gd. A real crystal of the compound, if there is one, may pack or join in another way, which would probably make it less volatile. Some of its sites were disordered, and only one of each was kept. As it's used here, it's in P-1 and is made of molecules, with 2 C36H57GdN6 in a primitive cell.", "method": "Plane-wave PAW DFT in VASP 6.6.1, at 520 eV, without spin–orbit coupling. rev-vdW-DF2 relaxed the crystal, with its cell and in its starting symmetry unless a mode at Γ proved clearly unstable, and the free molecule. r²SCAN-D4, r²SCAN+rVV10 and, in all but the dearest crystals, PBE0-D4 are single points on those structures. The compound is taken to stay this crystal and to evaporate whole: melting, other crystal forms, the loss of a ligand and decomposition weren't calculated, so a value doesn't show that it can be sublimed. Each molecule is in a cube that keeps it over 9 Å from its images, with a dipole correction. The crystal's k-mesh is 2×2×1 for its energies, in a primitive cell of 9.7×13.0×16.8 Å, and repeats over at least 10.5 Å for its relaxation. PBE0's exact exchange is cut off at 7 Å in both phases. No larger or smaller molecule was tried in the vapour. Its vibrations weren't calculated, so it has no vapour pressure, and the crystal's stability is untested.", "known_errors": ["In a check against measurements, rev-vdW-DF2 met our marks for enthalpies and temperatures, but missed our mark for changes between like compounds. They're mostly halides, carbonyls, cyclopentadienyls and β-diketonates, with no amide or alkoxide. Some vibrations, single points and gases' shapes were redone after its first scores.", "On 69 measured crystals the enthalpy's mean error was 13% in rev-vdW-DF2, 13% in r²SCAN-D4, 19% in r²SCAN+rVV10 and 11% in PBE0-D4, with biases of +8%, +3%, +17% and +3%. Part of that is the measurements', as two of one compound differ by 13% on average, in the 39 that have several. In rev-vdW-DF2 the change between 92 like pairs was off by 14 kJ/mol (81% of its mean size), with the right sign in 40 of the 53 changes of 10 kJ/mol or more.", "On 29, the kelvins at which a measured pressure is reached were off by 8%, 12%, 8% and 12%, in that order of methods, and the pressures by a mean 1.0, 1.6, 1.0 and 1.7 powers of ten. For the 16 metal-organics, hypothetical packings included, log10 of the calculated pressure over the measured one averaged +1.2, +1.9, +0.1 and +2.4, and 9 M(acac)3's entropies of sublimation were 12 to 20% too high, which r²SCAN+rVV10's high enthalpies offset.", "Hypothetical packings were off by 24% in 25 enthalpies and 15% in 6 temperatures, in rev-vdW-DF2. The worst temperature, ZrBr4's, was off by -44%.", "A second DFT program, our DFT code, repeated 44 early crystals' static energies on the same structures. It differed by a mean 1.5% in r²SCAN+rVV10, but was always lower in rev-vdW-DF2: by 4 to 7% for compounds with carbon, and by up to 18% for halides.", "In small crystals, 680 eV (six tested) or finer grids (five) moved the static energies by 0.6% at most. Another 3 Å on the least vacuum and the mesh's least repeat (eleven) moved them by up to 0.3%, or 2% in SbI3. A larger cell for the vibrations moved six crystals' entropies by up to 1.6%, and their lowest optical modes by up to 7%, but in 39 whose first cell had forces of over 0.04 eV/Å it moved the entropy by up to 6%, and in 17 of those a low mode by 10 to 58%. ", "For a random 30 early molecules of over 35 atoms, a longer search of the gas's shapes, from another seed, gained at most 0.6 kJ/mol (0.3% of the static energy). "], "spin": {"net_unpaired_electrons": "0", "about": "No other spin of the crystal's own molecule was calculated. The 4f shell of Gd is held in the core, and isn't counted."}, "sublimation": [{"change": "Gd(C12H19N2)3, crystal → Gd(C12H19N2)3, gas", "static_energy_kJ_per_mol": {"rev-vdW-DF2": 203.5, "r²SCAN-D4": 175.8, "r²SCAN+rVV10": 207.2, "PBE0-D4": 165.8, "range": "41.4 kJ/mol, 22% of their mean size"}, "enthalpy_at_298_K_kJ_per_mol_guessed_as_2RT_less": {"rev-vdW-DF2": 198.5, "r²SCAN-D4": 170.9, "r²SCAN+rVV10": 202.2, "PBE0-D4": 160.8, "range": "41.4 kJ/mol, 23% of their mean size"}}], "parts_of_the_first_static_energy_kJ_per_mol": {"parting_the_rigid_molecules_in_rev-vdW-DF2": 222.8, "their_relaxing_in_the_gas_in_rev-vdW-DF2": -19.3, "the_D4_term_of_r²SCAN-D4": 127.7, "the_D4_term_of_PBE0-D4": 205.0}, "in_rev-vdW-DF2": {"mean_bonds_Å": {"relaxed_crystal": {"Gd–N": 2.404}, "gas": {"Gd–N": 2.399}}, "crystal": {"density_g_per_cm3": 1.307, "short_contacts_between_molecules_Å": {"C···H": 2.68, "H···H": 2.15, "C···C": 3.45}, "space_group": "P-1", "hall_symbol": "-P 1", "cell_Å_and_degrees": [9.69, 12.988, 16.799, 101.231, 104.116, 108.436], "fractional_sites": "Gd 0.5387 0.8181 0.7203; N 0.7387 0.9743 0.7083; N 0.7287 0.9701 0.8422; N 0.3244 0.8738 0.6831; N 0.3605 0.7553 0.5767; N 0.6551 0.6818 0.7287; N 0.4393 0.6526 0.7678; C 0.0431 0.2187 0.8595; C 0.0223 0.7985 0.4853; C 0.6170 0.4512 0.8067; C 0.9327 0.1285 0.8307; C 0.1353 0.8034 0.5398; C 0.5762 0.5246 0.7859; C 0.6544 0.0682 0.6047; C 0.8164 0.9559 0.5796; C 0.7297 0.1007 0.9709; C 0.7513 0.9124 0.9723; C 0.2540 0.9600 0.8016; C 0.3466 0.0715 0.7053; C 0.2232 0.5520 0.5000; C 0.4364 0.6743 0.4584; C 0.9158 0.7206 0.8231; C 0.8632 0.7241 0.6696; C 0.3353 0.6449 0.8871; C 0.1610 0.5706 0.7326; C 0.2729 0.3779 0.9813; C 0.3345 0.3331 0.9142; C 0.8615 0.7214 0.3274; C 0.7539 0.6817 0.3755; C 0.7916 0.3451 0.7894; C 0.8507 0.4155 0.8815; C 0.1686 0.3263 0.8880; C 0.8944 0.7928 0.4186; C 0.6782 0.3713 0.8312; C 0.7838 0.0330 0.6475; C 0.7916 0.0128 0.9357; C 0.2560 0.9536 0.7102; C 0.3034 0.6706 0.4929; C 0.7993 0.6676 0.7315; C 0.3163 0.5861 0.7943; C 0.7990 0.0237 0.7935; C 0.2741 0.8107 0.6004; C 0.5546 0.6196 0.7606; H 0.6833 0.1099 0.5564; H 0.6331 0.1272 0.6524; H 0.5468 0.9925 0.5727; H 0.9188 0.9385 0.6077; H 0.8356 0.9960 0.5291; H 0.7177 0.8739 0.5494; H 0.7582 0.1727 0.9440; H 0.6033 0.0616 0.9535; H 0.7796 0.1342 0.0414; H 0.6251 0.8705 0.9551; H 0.7944 0.8491 0.9458; H 0.8022 0.9404 0.0428; H 0.1923 0.8755 0.8062; H 0.3727 0.9938 0.8471; H 0.1962 0.0164 0.8214; H 0.4683 0.1007 0.7454; H 0.2996 0.1339 0.7289; H 0.3435 0.0690 0.6389; H 0.3076 0.5293 0.5428; H 0.1734 0.4873 0.4368; H 0.1302 0.5504 0.5272; H 0.4889 0.7574 0.4486; H 0.3962 0.6078 0.3966; H 0.5264 0.6597 0.5041; H 0.9410 0.8125 0.8443; H 0.8699 0.6818 0.8687; H 0.0245 0.7089 0.8258; H 0.7800 0.6876 0.6038; H 0.9713 0.7145 0.6676; H 0.8863 0.8157 0.6901; H 0.4448 0.6526 0.9317; H 0.2399 0.5972 0.9072; H 0.3355 0.7311 0.8929; H 0.1583 0.6545 0.7309; H 0.0646 0.5257 0.7529; H 0.1430 0.5225 0.6667; H 0.3118 0.4698 0.0079; H 0.2484 0.3292 0.0257; H 0.3501 0.2532 0.9125; H 0.4146 0.3937 0.8936; H 0.8249 0.7559 0.2755; H 0.9392 0.6780 0.3193; H 0.7555 0.6099 0.3998; H 0.6422 0.6890 0.3571; H 0.7860 0.2581 0.7759; H 0.8143 0.3873 0.7410; H 0.9151 0.5067 0.8974; H 0.8842 0.3761 0.9308; H 0.1476 0.3867 0.8541; H 0.8710 0.8705 0.4247; H 0.6028 0.3012 0.8469; H 0.8896 0.1103 0.6816; H 0.9189 0.0548 0.9562; H 0.1357 0.9244 0.6672; H 0.2180 0.6895 0.4470; H 0.7786 0.5757 0.7109; H 0.3208 0.5010 0.7910"}, "gas": {"Gd(C12H19N2)3": {"search": "The learned potential OrbMol-v2 relaxed 40 shaken starts, with any groups turned, and no other isomer tried. DFT relaxed the shape that it has in the crystal's start, and the potential's lowest. They ended within 0.3 kJ/mol.", "ligand_atoms_at_bonding_distance": "Gd has 6 N", "dipole_D": 1.63, "structure_Å": "Gd 0.008 -0.183 -0.022; N 0.893 2.052 -0.310; N 2.333 0.275 -0.290; N -0.195 -0.122 2.382; N -1.989 0.465 1.090; N -0.598 -1.136 -2.119; N -0.349 -2.551 -0.342; C 4.204 3.178 -1.021; C -2.473 1.840 4.303; C -1.859 -4.284 -3.082; C 3.248 2.472 -0.758; C -1.959 1.203 3.402; C -1.358 -3.427 -2.376; C -0.448 3.830 0.680; C 0.139 3.883 -1.777; C 4.502 -0.267 0.762; C 3.431 -1.784 -0.949; C 1.423 -1.284 3.776; C 1.542 1.224 3.495; C -4.384 0.016 1.451; C -3.557 1.270 -0.572; C 0.377 -1.367 -4.369; C -1.048 0.612 -3.740; C 0.646 -4.286 1.053; C -1.741 -3.530 1.415; C 6.651 3.714 -0.561; C 6.549 3.333 -2.005; C -3.851 3.874 4.972; C -4.630 2.661 5.381; C -3.474 -4.845 -4.972; C -2.105 -5.250 -5.425; C 5.349 3.977 -1.316; C -3.105 2.593 5.338; C -2.438 -5.271 -3.934; C 0.607 3.480 -0.373; C 3.638 -0.336 -0.505; C 0.618 0.001 3.586; C -3.332 0.998 0.915; C -0.820 -0.884 -3.536; C -0.634 -3.782 0.383; C 2.148 1.599 -0.448; C -1.381 0.495 2.293; C -0.756 -2.374 -1.603; H -0.683 4.906 0.657; H -0.094 3.571 1.690; H -1.377 3.267 0.496; H 0.906 3.636 -2.528; H -0.063 4.965 -1.830; H -0.786 3.345 -2.040; H 4.018 -0.824 1.581; H 5.497 -0.707 0.585; H 4.635 0.776 1.089; H 2.894 -2.350 -0.169; H 2.830 -1.829 -1.870; H 4.395 -2.284 -1.133; H 0.756 -2.153 3.875; H 2.079 -1.454 2.905; H 2.056 -1.223 4.675; H 0.952 2.149 3.402; H 2.193 1.141 2.609; H 2.178 1.307 4.391; H -4.318 -0.937 0.901; H -5.402 0.422 1.327; H -4.219 -0.191 2.519; H -2.826 2.001 -0.954; H -4.568 1.666 -0.754; H -3.440 0.336 -1.147; H 1.287 -0.823 -4.064; H 0.552 -2.443 -4.216; H 0.209 -1.191 -5.444; H -1.927 0.958 -3.177; H -1.203 0.846 -4.805; H -0.170 1.181 -3.389; H 1.422 -4.494 0.301; H 0.455 -5.208 1.623; H 1.037 -3.525 1.749; H -1.433 -2.733 2.113; H -1.958 -4.443 1.994; H -2.668 -3.205 0.916; H 7.244 4.588 -0.291; H 6.629 2.919 0.184; H 6.457 2.275 -2.252; H 7.072 3.939 -2.745; H -3.769 4.704 5.673; H -3.849 4.152 3.918; H -5.162 2.107 4.609; H -5.092 2.646 6.368; H -4.305 -5.529 -5.143; H -3.731 -3.786 -4.995; H -1.422 -4.469 -5.759; H -1.980 -6.217 -5.913; H 5.149 5.020 -1.576; H -2.595 2.594 6.305; H -2.583 -6.259 -3.490; H 1.528 4.052 -0.144; H 4.173 0.205 -1.313; H -0.043 0.133 4.467; H -3.440 1.955 1.470; H -1.723 -1.430 -3.882; H -0.986 -4.559 -0.324"}}}, "run_times": ["r²SCAN single point on a molecule, to choose its spin, in VASP (100 atoms): 180 s on 32 vCPUs (AMD EPYC).", "rev-vdW-DF2 relaxation of a crystal and its cell in VASP (200 atoms): 4,152 s on 16 vCPUs (Intel Xeon).", "single points on a crystal, up to r²SCAN+rVV10, in VASP (200 atoms): 981 s on 16 vCPUs (Intel Xeon).", "single points on a crystal, up to PBE0, in VASP (200 atoms): 3,336 s on 32 vCPUs (AMD EPYC).", "rev-vdW-DF2 single point on a molecule in its crystal's shape, in VASP (100 atoms): 673 s on 32 vCPUs (AMD EPYC).", "a search of a molecule's shapes, with the learned potential OrbMol-v2 (100 atoms): 641 s on 8 vCPUs (AMD EPYC).", "rev-vdW-DF2 relaxation of a molecule in VASP, 2 runs (100 atoms): 1,954 to 8,905 s each on 32 vCPUs (AMD EPYC).", "single points on a molecule, up to r²SCAN+rVV10, in VASP (100 atoms): 808 s on 32 vCPUs (Intel Xeon).", "single points on a molecule, up to PBE0, in VASP (100 atoms): 1,206 s on 32 vCPUs (AMD EPYC)."]}